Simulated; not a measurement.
{"property": "how strain changes a point defect's energies", "host": "L1₂ Al3Sc", "formula": "Al3Sc", "defect": "Hf on a site of Sc", "symbol": "Hf_Sc", "method": "Plane-wave PAW DFT, in a supercell of 108 sites with 6×6×6 k-points, Methfessel–Paxton smearing of 0.2 eV and the defect's own symmetry, at 0 K and without vibrations, dispersion or spin–orbit coupling. It started on that site and was rattled and relaxed, and no other site was searched. PBEsol relaxed the atoms to 0.005 eV/Å without strain, and to 0.01 at each strain of the series. r²SCAN and RPBE each moved the atoms again, without strain. Each method has its own lattice and elastic constants, and its cutoff's middle is 390 eV in PBEsol, 450 eV in r²SCAN and 390 eV in RPBE. Each relaxed cell was searched for lower electronic states of that symmetry. A strained one starts from the unstrained structure and magnetic order, so another form may come lower under strain. Dipoles come from the stress less the perfect supercell's, averaged over the defect's own symmetry.", "known_error": "On about 4×4×4 k-points the main method (PBEsol, or RPBE in Fe, Co and Ni) missed 63 measured volumes of solutes and vacancies in elemental metals by just over 25% of their mean size on average, with every clear sign right, which narrowly fails a mark that was set beforehand. It was worst in iron and for both vacancies that were checked, whose contractions came out about twice the measured ones. No compound was checked. The series' departures from straight lines depend on the k-mesh, and are unsure.", "definitions": "Strain and stress are positive in tension. The conventional cell's a lies along x and its b in the plane of x and y, and tensors are listed as xx, yy, zz, yz, xz and xy. The elastic dipole is minus the formation energy's slope in the strain, with the atoms' chemical potentials fixed. The relaxation volume is that energy's slope in the pressure, where 1 Å³ is 6.24 meV/GPa. It's the crystal's change of volume at a fixed number of sites. An atom's listed neighbours are only its nearest, and may leave out bonds that are over about a tenth longer. Under biaxial strain the crystal is a film on the named plane with a free face, and under uniaxial stress a bar along the named direction with free sides, both by linear elasticity.", "notes": [], "host_crystal": {"space_group": "Pm-3m", "a_b_c_Å": {"PBEsol": [4.071, 4.071, 4.071], "r²SCAN": [4.086, 4.086, 4.086], "RPBE": [4.138, 4.138, 4.138]}, "volume_per_atom_Å3": {"PBEsol": 16.87, "r²SCAN": 17.06, "RPBE": 17.71}, "bulk_modulus_GPa": {"PBEsol": 92, "r²SCAN": 94, "RPBE": 83}, "elastic_constants_in_PBEsol_GPa": {"C11": 192, "C12": 42, "C44": 78}}, "structure_in_PBEsol": {"point_group_within_0.04_Å": "m-3m", "in_words": "One Hf has 12 Al at 2.88 Å, and lies on a site of Sc, which in the perfect crystal has 12 neighbours at a mean 2.88 Å.", "nearest_atoms_Å": ["Hf 0.00 0.00 0.00", "Al 0.00 2.04 2.04", "Al 2.04 0.00 2.04", "Al 2.04 2.04 0.00", "Al 0.00 -2.04 -2.04", "Al -2.04 -2.04 0.00", "Al 0.00 2.04 -2.04", "Al 2.04 0.00 -2.04", "Al -2.04 0.00 2.04", "Al -2.04 2.04 0.00", "Al -2.04 0.00 -2.04", "Al 0.00 -2.04 2.04", "Al 2.04 -2.04 0.00"]}, "Bader_charges_and_volumes_in_PBEsol": "Hf +0.51 e and 17.9 Å³; the perfect host's Al -0.36 e and 18.4 Å³; the perfect host's Sc +1.09 e and 12.2 Å³", "elastic_dipole_eV": {"PBEsol": [-0.9, -0.9, -0.9, 0.0, 0.0, 0.0], "r²SCAN": [-1.1, -1.1, -1.1, 0.0, 0.0, 0.0], "RPBE": [-0.9, -0.9, -0.9, 0.0, 0.0, 0.0]}, "relaxation_volume_Å3": {"PBEsol": -1.5, "r²SCAN": -2.0, "RPBE": -1.6}, "slopes_of_the_formation_energy": {"meV_per_%_of_biaxial_strain": {"(0 0 1)": {"PBEsol": 14, "r²SCAN": 18, "RPBE": 13}}, "meV_per_%_of_strain_under_uniaxial_stress": {"[1 0 0]": {"PBEsol": 6, "r²SCAN": 8, "RPBE": 5}}}, "agreement_of_the_methods": "Each of the defect's volumes and slopes has 3 methods. Of the 2 that aren't close to zero, they agree on every sign, and their range is a median 24% of the largest size.", "series_in_PBEsol": {"hydrostatic_pressure": {"volume_change_%": [-1.5, 0.0, 1.5], "pressure_GPa": [1.42, 0.0, -1.33], "defect": {"change_in_formation_energy_meV": [-13, 0, 14], "mean_distance_from_Hf_to_its_12_nearest_Al_Å": [2.865, 2.88, 2.894]}}, "biaxial_strain_on_(0 0 1)": {"strain_%": [-2.0, -1.0, 0.0, 1.0, 2.0], "stress_GPa": [-4.75, -2.26, 0.0, 2.05, 3.88], "volume_change_per_unit_strain": 1.56, "defect": {"change_in_formation_energy_meV": [-29, -14, 0, 13, 26], "mean_distance_from_Hf_to_its_12_nearest_Al_Å": [2.852, 2.865, 2.88, 2.895, 2.908]}}, "uniaxial_stress_along_[1 0 0]": {"strain_%": [-1.0, 0.0, 1.0], "stress_GPa": [-1.79, 0.0, 1.74], "volume_change_per_unit_strain": 0.64, "defect": {"change_in_formation_energy_meV": [-6, 0, 5], "mean_distance_from_Hf_to_its_12_nearest_Al_Å": [2.873, 2.88, 2.886]}}}, "run_times": ["PBEsol relaxation, in the DFT code (108 atoms): 21 s on 32 vCPUs (Intel Xeon).", "PBEsol relaxation and search for lower states of the perfect supercell, in the DFT code (108 atoms): 32 s on 32 vCPUs (AMD EPYC).", "PBEsol relaxation and search for lower states, in the DFT code (108 atoms): 83 s on 32 vCPUs (AMD EPYC).", "PBEsol relaxations and searches for lower states under strain of the perfect supercell, in the DFT code, 3 runs (108 atoms): 64 to 221 s each on 32 vCPUs (AMD EPYC).", "PBEsol relaxations and searches for lower states under strain, in the DFT code, 3 runs (108 atoms): 192 to 886 s each on 32 vCPUs (AMD EPYC, Intel Xeon).", "r²SCAN relaxation and search for lower states of the perfect supercell, in the DFT code (108 atoms): 53 s on 32 vCPUs (AMD EPYC).", "r²SCAN relaxation and search for lower states, in the DFT code (108 atoms): 190 s on 32 vCPUs (Intel Xeon).", "RPBE relaxation and search for lower states of the perfect supercell, in the DFT code (108 atoms): 46 s on 32 vCPUs (AMD EPYC).", "RPBE relaxation and search for lower states, in the DFT code (108 atoms): 85 s on 32 vCPUs (AMD EPYC)."]}